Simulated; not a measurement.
{"material": "A free film of tetragonal (P4₂/nmc) ZrO2 with (001) faces, 6 layers of cations thick, at its crystal's own lattice, bare", "series": ["A free film of a compound in the phase tetragonal (P4₂/nmc) with (001) faces, 6 layers of cations thick, at its crystal's own lattice, bare. What changes is the compound.", "A free film of ZrO2, about 1.5 nm thick, at its crystal's own lattice, bare. What changes is the phase and its face.", "A free film of ZrO2 with faces that come from the fluorite cube's {100}, 6 layers of cations thick, at its crystal's own lattice, bare. What changes is the phase and its face.", "A free film of tetragonal (P4₂/nmc) ZrO2 with (001) faces, at its crystal's own lattice, bare. What changes is the thickness.", "A free film of tetragonal (P4₂/nmc) ZrO2 with (001) faces, 6 layers of cations thick, bare. What changes is the strain.", "A free film of tetragonal (P4₂/nmc) ZrO2 with (001) faces, 6 layers of cations thick, at its crystal's own lattice, with both faces ended alike. What changes is the ending.", "A free film of tetragonal (P4₂/nmc) ZrO2 with (001) faces, 6 layers of cations thick, at its crystal's own lattice, bare. What changes is the cell, in which a larger one allows more reconstructions."], "method": "Plane-wave PAW DFT in VASP 6.6.1, with static nuclei and a 600 eV cutoff, on a neutral periodic film of Zr12O24 with 14 Å of vacuum and a dipole correction. It was cut from the crystal's r²SCAN+rVV10 structure (indexed on a cell of 3.595, 3.595 and 5.204 Å at 90.0°, 90.0° and 90.0°), with a face of 5.084 × 5.084 Å at 90.0°. Energies are on a 2×2 k-mesh that is shifted off Γ. Levels are on a 2×2 one with Γ, which can miss a band's edge, and so are HSE06's energies, as differences from r²SCAN+rVV10's. One-shot HSE06 is HSE06's energy and levels on r²SCAN+rVV10's orbitals, without self-consistency. There is no vibrational energy, substrate or electrode. The learned potential PET-MAD, with an electrostatic term of ours, relaxed 153 arrangements of a face on 1 cut between the layers of cations, with the inside held, and then 10 whole films. It also relaxed 7 starts made from the forms that like films take at another thickness or strain, in a smaller cell or in a like compound. With steps from PET-MAD, r²SCAN+rVV10 relaxed 2 structures, and this is the lowest that keeps the phase. The others ended -0.11 eV from it. No larger cell was searched, and no other phase unless this film or a like one fell into it. Every atom was free, with no symmetry. The other functionals' values are single points on that structure and on its crystal's. By our own marks, a film keeps its phase if at most a twentieth of its middle layers' bonds break, as few are new, and as vectors they lie within 0.3 Å of the crystal's on average, and keep 40% of the differences between their lengths. A bond that moves by over 1.2 Å counts as broken.", "known_errors": ["r²SCAN+rVV10's bare surface energies, as means over Wulff shapes, against 17 measured on oxides, nearly all by calorimetry on powders: 28% off on average (our mark is 25%), and 7 are too large in size; the changes between them are 79% off (mark 50%), and 37 of 49 go the right way. This missed our marks. The measurements disagree too: monoclinic ZrO2 has 3.45 J/m² by its heat of solution (Radha et al., 2009), and 1.93 by that of adsorbing water (Drazin and Castro, 2015).", "r²SCAN+rVV10's shifts of the outer atoms, against 18 from diffraction on TiO2, Al2O3, MgO and ZnO: 64% off on average (our mark is 40%), and 12 are too large in size; 16 of 18 have the right sign. This missed our marks.", "The crystals' ionisation energies in HSE06, one-shot or self-consistent, against 9 from photoemission on oxides and GaN: 7% off on average (our mark is 10%), and 3 are too large in size; the changes between them are 71% off (mark 50%), and 24 of 27 go the right way. This missed our marks.", "A search with twice the effort, from another seed, found a lower form, by over 0.02 J/m², in 0 of 40 bare films that keep their phase. The largest gain was 0.00 J/m², or 0% of their mean surface energy.", "The records give the forms so found, but a film with no such start may have missed as much.", "In PBEsol, Quantum ESPRESSO's energies for each area differ from VASP's by 1.1% on average, in 82 of our bare films.", "On average over the 319 of our bare ZrO2 films that had both, one-shot HSE06 differs from self-consistent HSE06 by 0.2% in the energy for each area, +0.05 eV (+0.6%) in the ionisation energy and +0.12 eV (+2.4%) in the gap."], "doubts": ["Some of these results are doubtful; see the notes after them."], "thickness_at_the_crystal's_density_nm": 1.56, "r²SCAN+rVV10_phase": "Of the 48 bonds that its middle has as cut, it has broken 0, and it has made 0 new. As vectors they lie 0.04 Å from the crystal's, and have 117% of the differences between their lengths. The coordination there is 6.2. So it keeps its phase. It is only metastable, as another film that was found lies 0.11 eV a cell (9 meV per cation) lower in r²SCAN+rVV10, at the same lattice. Of the 48 bonds that that one's middle has as cut, it has broken 6, and it has made 0 new. As vectors they lie 0.80 Å from the crystal's, and have -151% of the differences between their lengths. The coordination there is 6.4. So it has left its phase, as it was cut. Of the compound's crystals that we calculated, each turned and strained to fit, the nearest to its middle is monoclinic (P2₁/c), with the atoms a root-mean-square 0.24 Å off, and the next is non-polar orthorhombic (Pbcn), at 0.26 Å. That is no close fit.", "energies": {"about": "The film's energy over that of its crystal, for the area of its two faces, so it's their mean.", "surface_energy_J_per_m2": {"r²SCAN+rVV10": 1.649, "r²SCAN": 1.385, "PBEsol": 1.354, "LDA": 1.664, "one-shot HSE06": 1.269, "HSE06": 1.273, "spread_as_percent_of_the_main_value": 24}, "the_compound's_usual_phase": "monoclinic (P2₁/c)", "the_film's_energy_over_that_phase's_crystal_meV_per_cation": {"r²SCAN+rVV10": 504.2, "r²SCAN": 452.0, "PBEsol": 442.6, "LDA": 502.1, "one-shot HSE06": 437.9, "HSE06": 437.6}, "its_own_crystal's_part_of_that_meV_per_cation": {"r²SCAN+rVV10": 60.9, "r²SCAN": 79.8, "PBEsol": 78.7, "LDA": 54.7, "one-shot HSE06": 96.6, "HSE06": 95.3}}, "r²SCAN+rVV10_stress": {"about": "The film's stress beyond its crystal's, as the mean of its two faces. It's positive where a face would shrink, and x is along the cell's first axis.", "surface_stress_N_per_m": {"xx": 1.94, "yy": 1.94, "xy": -5.87}}, "levels_eV": {"the_top's_vacuum_over_the_bottom's": {"r²SCAN+rVV10": 0.0, "r²SCAN": 0.0, "PBEsol": 0.0, "LDA": 0.0, "HSE06": 0.0}, "about_the_edges": "Against the vacuum beside each face. The film's own edges are its last filled and first empty levels, wherever in the film they lie. The crystal's edges are those of the bulk, placed by the mean potential at the middle layers' cations, so they leave out surface states and confinement.", "the_film's_own_edges": {"r²SCAN+rVV10": {"top": {"ionisation_energy": 7.6, "electron_affinity": 3.69}, "bottom": {"ionisation_energy": 7.6, "electron_affinity": 3.69}, "gap": 3.91}, "one-shot HSE06": {"top": {"ionisation_energy": 8.37, "electron_affinity": 3.24}, "bottom": {"ionisation_energy": 8.37, "electron_affinity": 3.24}, "gap": 5.13}, "HSE06": {"top": {"ionisation_energy": 8.33, "electron_affinity": 3.32}, "bottom": {"ionisation_energy": 8.33, "electron_affinity": 3.32}, "gap": 5.01}}, "the_crystal's_edges": {"r²SCAN+rVV10": {"top": {"ionisation_energy": 8.12, "electron_affinity": 3.54}, "bottom": {"ionisation_energy": 8.12, "electron_affinity": 3.54}, "gap": 4.58}, "one-shot HSE06": {"top": {"ionisation_energy": 8.84, "electron_affinity": 3.04}, "bottom": {"ionisation_energy": 8.84, "electron_affinity": 3.04}, "gap": 5.8}, "HSE06": {"top": {"ionisation_energy": 8.86, "electron_affinity": 3.15}, "bottom": {"ionisation_energy": 8.86, "electron_affinity": 3.15}, "gap": 5.71}}}, "r²SCAN+rVV10_structure": {"about": "Coordinations are Hoppe's effective ones, with their weighted bond lengths. An anion's charge is Bader's, with its hydrogens'. A face's anions are those down to 1.2 Å under its outer layer of cations.", "space_group_within_0.05_A": "Pmmn", "its_cut_leaves_two_like_faces": true, "the_crystal": {"coordination": 6.7, "bond_A": 2.156, "bader_charge_e": 2.69, "anions": ["8 O on 4 cations at 2.23 Å, -1.34 e"]}, "layers_of_cations_from_the_top": {"coordination": [4.6, 5.8, 6.2, 6.2, 5.8, 4.6], "bond_A": [2.054, 2.117, 2.137, 2.137, 2.117, 2.054], "bader_charge_e": [2.6, 2.67, 2.68, 2.68, 2.67, 2.6]}, "spacings_between_them_A": [2.646, 2.626, 2.617, 2.626, 2.646], "their_changes_from_the_crystal's_percent": [1.7, 0.9, 0.6, 0.9, 1.7], "each_face's_anions_and_any_foreign_ones_inside": {"top": ["2 O on 2 cations at 2.03 Å, -1.27 e", "2 O on 4 cations at 2.25 Å, -1.34 e"], "bottom": ["2 O on 2 cations at 2.03 Å, -1.27 e", "2 O on 4 cations at 2.25 Å, -1.34 e"]}, "cell_A": [[5.084, 0.0, 0.0], [0.0, 5.084, 0.0], [0.0, 0.0, 29.0]], "fractional_positions": {"O": "0.2402 0.7577 0.7593; 0.7402 0.2577 0.7593; 0.2403 0.2576 0.6947; 0.7403 0.7576 0.6947; 0.2401 0.7578 0.6692; 0.7401 0.2578 0.6692; 0.2393 0.2590 0.6013; 0.7393 0.7590 0.6013; 0.2393 0.7593 0.5797; 0.7393 0.2593 0.5797; 0.2390 0.2600 0.5103; 0.7390 0.7600 0.5103; 0.2391 0.7600 0.4897; 0.7391 0.2600 0.4897; 0.2398 0.2597 0.4202; 0.7398 0.7597 0.4202; 0.7400 0.2597 0.3987; 0.2400 0.7597 0.3987; 0.2413 0.2587 0.3308; 0.7413 0.7587 0.3308; 0.2414 0.7585 0.3053; 0.7414 0.2585 0.3053; 0.2411 0.2588 0.2407; 0.7411 0.7588 0.2407", "Zr": "0.9902 0.0077 0.7269; 0.4902 0.5077 0.7269; 0.4890 0.0089 0.6357; 0.9890 0.5089 0.6357; 0.9896 0.0094 0.5451; 0.4896 0.5094 0.5451; 0.4896 0.0094 0.4549; 0.9896 0.5094 0.4549; 0.9900 0.0099 0.3643; 0.4900 0.5099 0.3643; 0.4910 0.0089 0.2731; 0.9910 0.5089 0.2731"}}, "notes_on_the_results": {"doubts": ["No barrier towards the lower film was calculated, so this one may only rest on a shoulder on the way there."]}, "run_times": ["a crystal's r²SCAN+rVV10 relaxation in VASP, with steps from PET-MAD, 10 runs (12 to 24 atoms): 274 to 1,537 s each on 16 vCPUs (AMD EPYC, Intel Xeon).", "a search of the faces with the learned potential PET-MAD, 2 runs (36 atoms): 118 to 293 s each on 16 vCPUs (AMD EPYC, Intel Xeon).", "a film's r²SCAN+rVV10 relaxation in VASP, with steps from PET-MAD, 2 runs (36 atoms): 565 to 699 s each on 16 vCPUs (AMD EPYC, Intel Xeon).", "relaxations with the learned potential PET-MAD, 2 runs (36 atoms): 35 to 36 s each on 8 vCPUs (AMD EPYC, Intel Xeon).", "a film's single points in VASP, in r²SCAN+rVV10, r²SCAN, PBEsol and the LDA, with Bader's charges by critic2 (36 atoms): 641 s on 16 vCPUs (AMD EPYC).", "a film's one-shot HSE06 single point in VASP, after one in r²SCAN+rVV10 (36 atoms): 607 s on 16 vCPUs (Intel Xeon).", "a film's HSE06 single point in VASP, after one in r²SCAN+rVV10 (36 atoms): 2,101 s on 32 vCPUs (AMD EPYC).", "a crystal's single points in VASP, in r²SCAN+rVV10, r²SCAN, PBEsol and the LDA, with Bader's charges by critic2 (12 atoms): 151 s on 8 vCPUs (AMD EPYC).", "a crystal's one-shot HSE06 single point in VASP, after one in r²SCAN+rVV10, 3 runs (12 atoms): 97 to 197 s each on 8 vCPUs (AMD EPYC).", "a crystal's HSE06 single point in VASP, after one in r²SCAN+rVV10 (12 atoms): 714 s on 16 vCPUs (AMD EPYC).", "a crystal's single points in VASP, in r²SCAN+rVV10, r²SCAN, PBEsol and the LDA, with Bader's charges by critic2, 2 runs (12 atoms): 155 to 179 s each on 16 vCPUs (AMD EPYC).", "a crystal's HSE06 single point in VASP, after one in r²SCAN+rVV10, 2 runs (12 atoms): 952 to 1,148 s each on 32 vCPUs (AMD EPYC).", "a crystal's r²SCAN+rVV10 relaxation in VASP, with steps from PET-MAD, 2 runs (12 atoms): 330 to 446 s each on 8 vCPUs (Intel Xeon)."]}